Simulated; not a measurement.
{"material": "amorphous Si₇₂Y₂₈ oxynitride with 23% N", "nominal_atomic_percent": {"N": 14.38, "O": 48.14, "Si": 26.98, "Y": 10.49}, "how_its_cells_were_made": "The learned potential PET-MAD-S 1.6 cooled 6 melts of about 102 atoms (starting temperature 3800 to 4300 K) at 83 to 95 K/ps, with its pressure corrected to DFT's, to 45% of their starting temperature, and then to 300 K in a few ps. VASP, in r²SCAN+rVV10 without spin, then relaxed each glass's atoms and volume at 0 K. Springs kept the hot anions from pairing. So fast a quench leaves more disorder than a real glass has, and the composition may really crystallise or unmix.", "cell": "Number 4 of 6. One cell's values scatter about the glass's.", "atoms_in_the_cell": {"N": 15, "O": 50, "Si": 28, "Y": 11}, "structure": {"method": "A learned potential's quench, last relaxed in r²SCAN+rVV10 by our DFT code.", "cubic_cell_side_angstrom": 11.069, "positions_angstrom": {"N": [[9.55, 2.86, 7.24], [4.96, 7.65, 2.07], [2.39, 5.19, 8.75], [2.91, 1.91, 5.03], [9.33, 0.0, 6.97], [1.83, 10.42, 2.92], [6.48, 2.01, 2.46], [1.85, 10.27, 9.82], [6.38, 7.2, 6.9], [5.9, 4.95, 2.33], [10.12, 5.47, 7.71], [7.83, 6.09, 9.08], [6.23, 10.52, 6.67], [2.11, 7.74, 1.61], [9.87, 4.16, 10.06]], "O": [[7.91, 0.15, 1.03], [9.71, 6.93, 10.37], [11.04, 8.35, 2.82], [2.24, 8.25, 4.33], [4.87, 6.38, 4.58], [5.38, 3.21, 4.44], [0.36, 6.02, 4.51], [4.95, 2.05, 6.74], [2.87, 9.89, 7.2], [5.01, 10.96, 1.66], [4.84, 8.84, 5.23], [3.68, 4.26, 6.18], [7.94, 4.05, 3.49], [7.43, 1.75, 5.93], [0.33, 9.58, 7.77], [1.02, 1.92, 2.99], [11.06, 0.91, 8.97], [1.1, 0.83, 0.6], [6.98, 7.37, 0.07], [1.45, 5.33, 0.17], [2.11, 7.85, 8.74], [6.7, 2.18, 10.83], [10.64, 4.28, 1.62], [7.2, 6.79, 3.31], [2.11, 2.42, 7.71], [5.5, 5.1, 8.67], [9.72, 7.66, 5.9], [4.47, 1.59, 9.56], [8.1, 4.9, 0.94], [3.59, 6.92, 6.71], [8.16, 8.87, 9.21], [8.93, 2.46, 1.08], [8.66, 9.0, 1.63], [10.26, 0.09, 2.31], [7.4, 9.4, 4.55], [6.85, 1.44, 8.37], [1.17, 6.48, 6.65], [2.25, 4.12, 3.46], [9.52, 5.04, 5.42], [7.42, 4.61, 6.95], [0.67, 3.32, 5.71], [9.41, 6.14, 2.73], [4.16, 9.01, 0.07], [3.85, 6.5, 10.94], [3.89, 4.08, 10.62], [10.23, 10.35, 10.91], [5.16, 0.12, 4.21], [0.84, 0.66, 6.31], [5.92, 10.71, 10.24], [3.73, 1.91, 2.57]], "Si": [[9.46, 3.93, 0.6], [6.7, 5.81, 7.82], [0.5, 0.02, 10.32], [2.48, 2.53, 3.44], [10.64, 6.3, 6.03], [4.25, 2.93, 5.54], [6.02, 10.02, 5.09], [6.38, 3.55, 3.21], [6.26, 1.07, 6.89], [8.77, 1.52, 6.8], [5.01, 7.34, 5.97], [5.57, 6.5, 3.06], [7.5, 1.72, 1.1], [9.47, 5.6, 9.3], [2.34, 6.57, 7.8], [10.92, 0.03, 7.51], [7.93, 5.45, 2.54], [1.61, 2.13, 6.2], [3.66, 7.75, 0.98], [1.89, 9.42, 8.37], [5.1, 0.99, 2.77], [8.12, 7.51, 10.01], [9.34, 10.39, 1.21], [6.01, 1.15, 9.75], [1.56, 8.71, 2.89], [9.01, 4.39, 6.83], [0.8, 0.46, 2.22], [2.8, 5.29, 10.44]], "Y": [[3.97, 3.49, 8.44], [2.51, 5.95, 4.79], [9.08, 8.11, 3.71], [0.35, 3.57, 8.49], [0.12, 6.61, 1.22], [8.08, 9.02, 7.08], [10.76, 4.09, 3.8], [3.6, 11.04, 10.93], [5.86, 5.33, 10.95], [6.3, 9.3, 0.88], [2.89, 10.21, 5.11]]}}, "density": {"method": "The volume that VASP's r²SCAN+rVV10 gave after the learned potential's quench.", "known_error": "It was 4% from the measured density (root mean square) in 45 oxide glasses and dense films.", "g_per_cm3": 3.4}, "thermal_conductivity": {"method": "Calculated by the harmonic theory of Allen and Feldman, in r²SCAN+rVV10 without spin, by our plane-wave PAW DFT code. That relaxed the cell's atoms again at its volume, to 0.003 eV/Å, and found its force constants by perturbation theory, at 500 eV and Γ. They were interpolated to 4×4×4 wavevectors, with the long-ranged forces of the Born charges. A mode's diffusivity sums its couplings to the others by the heat flux, and we gave that sum's delta function a Gaussian's standard deviation of 1.4 meV, which is four spacings of the lower half of the modes. The modes have Bose–Einstein statistics, and the structure is frozen at every temperature. Anharmonicity, the long free paths of sound waves, any electrons' heat and a film's interfaces are left out.", "known_error": "It usually reads low, and it failed its check on films. For about 55 bulk oxide glasses at room temperature, it gave a median 0.8 of the measured value, and 0.65 to 1.1 for eight in ten. About a quarter of those were measured as diffusivities, which we multiplied by our own heat capacities. For 19 oxide and nitride films the median was 0.8 too, but that range was 0.5 to 1.6, and it predicted the changes between one laboratory's films no better than assuming none. In–Zn and In–Ga–Zn oxides read 0.45 to 0.75, and no oxide of Hf or Zr could be checked. Other temperatures are nearly unchecked, and the cold values can be much lower still, as Si₃N₄'s was at 100 K.", "at_300_k_w_per_m_k": 0.801, "along_x_y_and_z_at_300_k_w_per_m_k": [0.832, 0.758, 0.811], "by_temperature_w_per_m_k": {"100 K": 0.387, "150 K": 0.544, "200 K": 0.656, "250 K": 0.739, "300 K": 0.801, "400 K": 0.886, "500 K": 0.939, "600 K": 0.973}}, "dielectric_response": {"method": "Perturbation theory in r²SCAN+rVV10 by our DFT code, on a shifted 2×2×2 mesh, with the ions' part from the harmonic modes at Γ. One soft mode can dominate that part in a cell.", "known_error": "These weren't themselves checked against measurements. In 356 oxide cells both constants were a median 2% above those of a method in VASP, whose static constant erred by about 25% against measured oxides. That one was 1.6 to 1.8 times too high for five of nine films with much La or Zr, and only 0.4 to 0.6 of the four highest measured constants, those of Nb₂O₅, SrTa₂O₆, LaLuO₃ and a bismuth borate.", "electronic_dielectric_constant": 3.1, "static_dielectric_constant": 9.1, "mean_born_charges_e": {"N": -2.22, "O": -1.93, "Si": 3.18, "Y": 3.68}}, "run_times": ["r²SCAN+rVV10 relaxation, perturbation theory with a field and Allen–Feldman sums in our DFT code (104 atoms): 448 s on 16 vCPUs (AMD EPYC)."]}